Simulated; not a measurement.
{"formula": "AgCuHgSnTe4", "space_group": "I-4", "property": "lattice thermal conductivity", "of": {"temperature_K": 600}, "method": {"name": "the phonons' Boltzmann equation with three-phonon, four-phonon and isotope scattering but none by electrons, and wave-like tunnelling between branches, on forces from r²SCAN+rVV10", "program": "The DFT code, phono3py 4.13 and FourPhonon 1.3, with our own scripts for the force constants", "known_error": "In our tests near 300 K, some in PBEsol, crystals that were too anharmonic for this method or had imaginary modes came out at 0.3 to 4 times the measured value."}, "notes": ["Ag and Cu are ordered here on sites with like surroundings, over which a real sample may mix them at random. The conductivity is the ordered model's. Scattering by disorder is left out, so the disordered alloy's may be several times lower, above all where it mixes unlike masses.", "The supercells' electrons are smeared by 0.2 eV, which weakens any anomaly that comes from the Fermi surface.", "Wavevectors q are in the reciprocal axes of the conventional cell.", "The values leave out spin–orbit coupling.", "The remaining notes are on the crystal's structure and ground state.", "r²SCAN+rVV10 puts Cu's and Ag's filled d levels too high, so such a compound's gap is typically 0.6 to 1.1 eV too narrow, and can close."], "caution": "Some of these results are doubtful; see the notes after them.", "structure": {"cell": {"a": 6.367, "c": 12.411}, "sites": [["Ag", "2a", 0, 0, 0], ["Cu", "2b", 0, 0, 0.5], ["Hg", "2c", 0, 0.5, 0.25], ["Sn", "2d", 0, 0.5, 0.75], ["Te", "8g", 0.2331, 0.2397, 0.6133]], "relaxed_in": "r²SCAN+rVV10", "starting_structure": "a calculated one from the Open Quantum Materials Database"}, "values": {"conductivity_W_per_m_K": null}, "ground_state": {"method": "r²SCAN+rVV10", "program": "dft", "energy_above_hull_meV_per_atom": 10, "magnetic_order": "none"}, "notes_on_the_results": {"notes": ["The conductivity isn't settled, since in displacements as large as thermal motion's at 600 K the cubic forces are 35.0% of the harmonic ones, and we trust force constants of the lattice at rest only up to 30%. The fitted force constants give no imaginary phonon.", "Its phonons' widths are on average 10.4% of their frequencies, where we trust this perturbation theory only up to 8%. Without four-phonon scattering, whose calculated rates are unsure once they are so high, the mean width would be 5.9%. The solution itself came to 0.60 W/(m K), as a mean over directions. That and the figures below may be far off, and count as no values. In our tests, crystals that were too anharmonic mostly came out at 0.4 to 0.9 times their measured conductivities, but CuI at 4 times. The force constants were fitted to the forces in 178 randomly displaced supercells, without the long-range forces of Born charges, which need a gap.", "By direction, the solution came to 0.63 W/(m K) in the plane of a and b, and 0.54 along c.", "In r²SCAN+rVV10 the crystal has no gap, or one of under 0.1 eV. Heat that electrons carry, which is most of a good metal's, is left out, and so is their scattering of phonons. In our test, InAs, InSb and black phosphorus, whose calculated gaps are under 0.1 eV, came within 13% of their measured conductivities. Cu, TiC and θ-TaN came within 15% of the lattice's part in published calculations that have that scattering, but W was 4 times as high. Al was about 2 to 3.5 times as high as published even without it. TiN, HfN, TaC and NbC, which were checked for their high values, were 4 to 9 times as high as published lattice parts.", "The heat capacity is 1.31 MJ/(m³ K). In displacements as large as classical thermal motion's, the cubic forces are 35% of the harmonic ones. The strongest bonds set that figure, which says little of a loosely held atom. Over all the modes, most of which carry little heat, the phonons' widths are on average 10.4% of their frequencies, and would be 5.9% without four-phonon scattering. Four-phonon collisions make 41% of the scattering of those that carry the heat.", "Half of the heat is carried by phonons below 16 cm⁻¹, and nine tenths below 63, in a spectrum that reaches 187 and whose widest gap runs from 146 to 164. Half is carried by free paths of over 33 nm, in modes that hold 0.35% of the heat capacity. Half is carried by phonons that are faster than 1.5 km/s, and half by those that live longer than 22 ps. These medians follow whichever modes still carry the heat, so more scattering can raise them.", "By frequency, in steps of 10 cm⁻¹ from zero, the shares of the heat are 24, 37, 13, 6, 5, 3, 5 and 3%, with 3% above 80. By branch, counted from the lowest at each wavevector, the first 6 carry 34, 30, 9, 2, 5 and 2%, and the other 18 together 18%.", "These are the 8 modes with the largest shares of the heat on this mesh of 1,210 wavevectors, each with its number of equivalent wavevectors, its frequency, speed and lifetime, and their joint share: branch 2 at q = (1/11, 0, 0), ×4, 9 cm⁻¹, 1.7 km/s, 120 ps, 7.0%; branch 1 at q = (1/11, 0, 0), ×4, 8 cm⁻¹, 1.7 km/s, 100 ps, 5.8%; branch 2 at q = (1/11, 0, 1/5), ×8, 13 cm⁻¹, 1.6 km/s, 43 ps, 4.3%; branch 3 at q = (0, 0, 1/5), ×2, 16 cm⁻¹, 2.9 km/s, 40 ps, 3.8%; branch 1 at q = (1/11, 0, 1/5), ×8, 8 cm⁻¹, 1.1 km/s, 76 ps, 3.6%; branch 2 at q = (1/11, 1/11, 0), ×4, 12 cm⁻¹, 1.7 km/s, 67 ps, 3.4%; branch 2 at q = (1/11, 1/11, 1/5), ×8, 12 cm⁻¹, 1.3 km/s, 56 ps, 3.1%; branch 1 at q = (1/11, 1/11, 0), ×4, 8 cm⁻¹, 1.2 km/s, 110 ps, 2.6%. The modes nearest Γ also stand for the longer waves that the mesh misses, so their shares, and those of the lowest frequencies, depend on the mesh. The four-phonon rates are sampled at random, so the lifetime and share of a mode that is scattered mostly that way can be far off.", "It would be 72% higher without four-phonon scattering, the same with one isotope of each element, and the same by relaxation times. Tunnelling between modes gives 19% of it, or 0.11 W/(m K), which is left out of the shares of the heat above. Our own correction for the longest sound waves, which phono3py's mesh samples poorly, gives 14% of the conductivity. In grains of 100 nm, whose walls scatter every phonon, it is 0.44 W/(m K), or 73% as much. Of the heat in those grains, tunnelling aside, half is carried below 22 cm⁻¹ and nine tenths below 70, and the lowest three branches carry 62%. With the bulk crystal's tunnelling, the conductivity within such a grain is 0.47 W/(m K) along a, 0.47 along b and 0.39 along c. Tunnelling isn't calculated again for the mean values without four-phonon scattering, with one isotope of each element and in grains, but is held at 0.11 W/(m K).", "By the fitted force constants, the lowest optical mode at Γ is 26 cm⁻¹, moving the atoms mostly perpendicular to c, with 37% of its kinetic energy on Hg, 35% on Te and 21% on Ag; and the lowest mode of the waves that double the cell, at q = (1/2, 1/2, 0), is 24 cm⁻¹, moving the atoms mostly perpendicular to c, with 55% of its kinetic energy on Hg, 32% on Te and 10% on Sn. Under 40 cm⁻¹ the fit can be off by tens of cm⁻¹, and can hide a weak instability.", "At 600 K its phonons are strongly damped. Heat then also shifts their frequencies, which is left out, and can change the value by a third or more.", "A separate calculation of its harmonic spectrum, by frozen waves, found no imaginary mode at its own wavevectors."]}, "run_times": {"this_property": ["Drawing of randomly displaced supercells: 2 s on 4 vCPUs (AMD EPYC).", "r²SCAN+rVV10 single point, 182 runs: from 13 s (32 atoms, 12 k-points) to 1.8 min (24 atoms, 75 k-points) on 16 vCPUs, summing to 91 min.", "phono3py and FourPhonon, phonon Boltzmann transport with three-phonon scattering and randomly sampled four-phonon processes, after a fit of force constants to given forces (8 atoms, 1,210 three-phonon q-points): 2.8 min on 16 vCPUs (AMD EPYC).", "Together these used 25 vCPU-hours."]}}